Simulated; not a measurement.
{"formula": "La2YMg6", "space_group": "P6/mmm", "property": "surface energy and work function", "of": {"face": "(1 0 -1 0)", "termination": "LaMg2, with YMg2 at 2.64 Å beneath it as cut"}, "method": {"name": "r²SCAN on a slab", "program": "dft", "known_error": "In our r²SCAN tests, work functions were 0.2 eV too low on average and up to 0.7 (37 faces of 16 crystals), and five elements' mean surface energies within 21% of measurement; compounds' are untested."}, "notes": ["The surface stress is rough: in our test on one face of a metal, it went from 0.8 to 1.9 N/m with the mesh and the thickness.", "The cut breaks 25.6 La–Mg (3.54 Å) and 6.4 Mg–Mg (3.19 Å) bonds per nm², for the two new faces together.", "The slab is bare and stoichiometric. A learned potential (PET-OMat) chose its cut and starting positions, from which r²SCAN relaxed it. A reconstruction may have been missed, and no other thickness was tried."], "structure": {"cell": {"a": 9.245, "c": 3.375}, "sites": [["La", "2c", "1/3", "2/3", 0], ["Y", "1a", 0, 0, 0], ["Mg", "6k", 0.3276, 0, 0.5]], "relaxed_in": "r²SCAN", "starting_structure": "a calculated one from the Alexandria database", "slab": {"atoms": 18, "thickness_A": 16.0, "surface_cell": {"a": 3.38, "b": 9.24, "gamma": 90.0}}}, "values": {"surface_energy_J_per_m2": 0.84, "work_function_eV": 3.46, "tensile_surface_stress_averaged_over_directions_N_per_m": 0.6, "outer_atoms_move_out_from_slab_middle_A": {"Mg": -0.02, "La": -0.06}}, "ground_state": {"method": "r²SCAN", "program": "dft", "energy_above_hull_meV_per_atom": 41, "magnetic_order": "none"}, "run_times": {"this_property": ["The learned potential PET-OMat, first guess at the structure, which DFT may not use (9 atoms): 8 s on 4 vCPUs (AMD EPYC).", "The learned potential PET-OMat, screening and relaxations of candidate slabs, 4 runs (at most 112 atoms): from 32 s (1 face) to 3.4 min (10 faces) on 16 vCPUs, summing to 6.1 min.", "r²SCAN relaxation in a fixed cell, 5 runs (cell with vacuum): from 19 s (18 atoms, 44 k-points, 3 steps) to 4.6 min (72 atoms, 12 k-points, 6 steps) on 16 vCPUs, summing to 6.6 min.", "r²SCAN single point, 6 runs: from 32 s (27 atoms, 68 k-points, cell with vacuum) to 3.4 min (72 atoms, 24 k-points, cell with vacuum) on 16 vCPUs, summing to 9.4 min.", "r²SCAN single point, 3 runs (9 atoms): from 30 s (720 k-points) to 96 s (1,020 k-points) on 4 vCPUs (Intel Xeon), summing to 3.4 min.", "Together these used 6.2 vCPU-hours.", "These runs were for 5 cuts of its faces together."]}}